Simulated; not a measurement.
{"formula": "Sb2Se3", "space_group": "Pnma", "property": "band gap's change with temperature", "method": {"name": "the non-adiabatic theory of Allen, Heine and Cardona, with r²SCAN's electrons and harmonic phonons from displaced atoms in a supercell", "program": "VASP 6.6.1, with our DFT code for the Born charges, the electronic permittivity and the expansion's effect on the gap; UPET 0.3.1 for the learned potentials; phonopy 4.13.0 to test the phonons; and our own scripts for the force constants, the longest polar waves, Fröhlich's estimate and the expansion", "known_error": "In our tests on tetrahedral group IV, III–V and II–VI semiconductors, 12 slopes near 300 K were typically 12% off measurement, mostly too gentle, and 15 zero-point shifts 40% off (most against the values in Miglio et al., arXiv:2011.12765), mostly too large in size, but other crystals may err far more: in LiH the method missed nearly all of the gap's measured fall from 0 to 300 K."}, "notes": ["The thermal expansion is by the quasi-harmonic approximation to first order, in the learned potential PET-OMAD, on a structure that the potential relaxed and DFT didn't. Its strains are put on the cell that is given, and DFT gives their effect on the gap.", "That expansion may be far off, as the learned potential that gives it has no dispersion, which layers, chains and molecules need.", "The phonons were calculated in one supercell, of 60 atoms and with one wave vector for its electrons, and interpolated to a mesh of 6×18×8, with a correction for longer polar waves.", "A broadening of the levels by 20 meV leaves the polar phonons' part of the slope unsure by about 20%, and usually too steep.", "With Sb, spin–orbit coupling can change an edge and its shift.", "Each shift, and each change of the cell, is from the static crystal, whose atoms are at rest. A band edge's shift is positive upward in energy. The edges' wave vectors are the ground state's, and a real or warm crystal may order its valleys otherwise. Excitons, spin–orbit coupling and the phonons' anharmonicity are left out.", "The vibrations are calculated without rVV10, in the cell that was relaxed with it.", "Fröhlich's binding, αħω, is what the field of the polar phonons alone would give a carrier at its band edge, and is only for comparison. Its mass is the square of the mean of √m over directions and over the edge's bands, a polar phonon's energy from the edge.", "A band edge's k is in the reciprocal vectors of the cell that is given.", "The remaining notes are on the crystal's structure and ground state.", "Without spin–orbit coupling, a narrow gap in r²SCAN+rVV10 of a compound of Sb, Te, Hg or Tl can be too wide as well as too narrow."], "caution": "Some of these results are doubtful; see the notes after them.", "values": {"slope_at_300_K_meV_per_K": null, "zero_point_shift_meV": null, "shift_at_300_K_meV": null}, "structure": {"cell": {"a": 12.01, "b": 3.989, "c": 11.599}, "sites": [["Sb", "4c", 0.0302, 0.25, 0.1708], ["Sb", "4c", 0.3551, 0.25, 0.9615], ["Se", "4c", 0.053, 0.25, 0.6287], ["Se", "4c", 0.2105, 0.25, 0.306], ["Se", "4c", 0.372, 0.25, 0.5541]], "relaxed_in": "r²SCAN+rVV10", "starting_structure": "a measured one from the Crystallography Open Database"}, "ground_state": {"method": "r²SCAN+rVV10", "program": "our DFT code", "energy_above_hull_meV_per_atom": 0, "band_gap_eV": 1.11, "band_gap_with_spin_orbit_eV": 1.03, "magnetic_order": "none"}, "notes_on_the_results": {"notes": ["No value is given.", "In r²SCAN a phonon branch is imaginary or nearly so between the wave vectors that were calculated.", "Either the crystal is close to a distortion or the interpolation fails, and harmonic averages can't be trusted.", "The run's numbers follow all the same, and may be far off.", "At a fixed lattice, zero-point motion moves the valence edge (at a point near k = (0, 0, 0.18)) by +35 meV and the conduction edge (at a point near k = (0, 0, 0.33)) by −42, and so the gap by −77.", "At 300 K these are +82, −118 and −200 meV.", "For comparison, the long-range field of polar phonons alone would bind a hole by 22 meV (α = 1.3, with ⟨√m⟩² = 0.81 electron masses), and an electron by 18 meV (α = 1, with ⟨√m⟩² = 0.5 electron masses).", "That is Fröhlich's αħω, with ε∞ = 15.0, ε₀ = 70.4 and a mean polar phonon of 18 meV.", "The phonons' mean energy is 14 meV.", "The atoms' root mean square displacements along one axis at 0 and 300 K are, in pm: Se 4.7 and 14.2; Sb 4.6 and 15.9.", "The expansion changes the volume by +0.24% at 0 K and +1.37% at 300 K, by which temperature it has changed a by 0.00%, b by +0.53% and c by +0.84%.", "That would move the gap by −1 meV at 0 K and +12 meV at 300 K, with a slope of +0.033 meV/K.", "At a fixed lattice, the gap changes by −0.511 meV/K near 300 K.", "With that expansion, which is itself unsure, the gap's shifts at 0 and 300 K would be −78 and −189 meV, with a slope of −0.478 meV/K.", "None of these shifts is settled.", "Halving that mesh moves the shifts at 0 and 300 K by 13 and 1 meV, and the slope by 0.05 meV/K.", "The valence edge's shift was taken 0.04 Å⁻¹ from it, at the nearest point that the sums' meshes hold, which makes it less sure.", "The conduction edge's shift was taken 0.05 Å⁻¹ from it, at the nearest point that the sums' meshes hold, which makes it less sure.", "Some phonons come out imaginary or next to zero from the interpolation, and the imaginary ones are left out.", "In VASP's runs for the vibrations, the gap between the wave vectors of the ground state's edges is 1.11 eV before any shift.", "The modes that slide, turn and bend the chains are therefore rough, and so is the slope, which they feed."]}, "run_times": {"this_property": ["Our DFT code, r²SCAN single point (20 atoms, 40 k-points): 20 s on 4 vCPUs (AMD EPYC).", "Our DFT code, r²SCAN DFPT permittivity and Born charges with their ground state (20 atoms, 40 k-points, 960-point k-mesh for the field's response in a reduced basis): 16 min on 16 vCPUs (AMD EPYC).", "The learned potential PET-OMAD, relaxation, and quasi-harmonic phonons in supercells (20-atom unit cell): 2.8 min on 4 vCPUs (Intel Xeon).", "Our DFT code, r²SCAN+rVV10 single point, 4 runs (20 atoms, 84 k-points): 12 to 23 s each on 16 vCPUs, summing to 59 s.", "Our DFT code, r²SCAN+rVV10 single point with band energies, 7 runs (20 atoms, 20 k-points): from 10 s (bands at 10 k-points) to 25 s (bands at 18 k-points) on 16 vCPUs, summing to 2.1 min.", "Our DFT code, r²SCAN+rVV10 single point with band energies, 2 runs (20 atoms, 20 k-points, bands at 1 k-point): 27 to 29 s each on 4 vCPUs (Intel Xeon)."]}}